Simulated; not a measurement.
{"formula": "SrVTeO6", "space_group": "P312", "property": "band gap and magnetic moments under pressure", "method": {"name": "r²SCAN, from cells of slightly less and more volume with the shape and atoms relaxed, at 0 K", "program": "dft", "known_error": "In our tests of r²SCAN on nine mostly stiff crystals without moments, the gap's dE/d ln V was on average 1.0 eV from the measured one and its dE/dP 7 meV per GPa, though a soft crystal's error per GPa can be many times that, and those tests say nothing of a magnet's slopes."}, "notes": ["The slopes leave out spin–orbit coupling, which can change them.", "The remaining notes are on the crystal's structure and ground state.", "r²SCAN can choose the wrong magnetic order, or give one to a crystal that really has none."], "caution": "Some of these results are doubtful; see the notes after them.", "structure": {"cell": {"a": 5.165, "c": 5.351}, "sites": [["Sr", "1a", 0, 0, 0], ["V", "1d", "1/3", "2/3", 0.5], ["Te", "1f", "2/3", "1/3", 0.5], ["O", "6l", 0.388, 0.0004, 0.7026]], "relaxed_in": "r²SCAN", "starting_structure": "a calculated one, made by putting other elements into a structure from the Materials Project or the Crystallography Open Database and relaxing it with the learned potential PET-OMat"}, "values": {"gap_slope_with_pressure_meV_per_GPa": -3.4, "gap_slope_with_log_volume_eV": 0.32, "least_direct_gap_slope_with_log_volume_eV": 0.33, "log_moment_slope_with_log_volume": 0.18, "hydrostatic_bulk_modulus_GPa": 92.4}, "ground_state": {"method": "r²SCAN", "program": "dft", "energy_above_hull_meV_per_atom": 22, "band_gap_eV": 0.86, "band_gap_with_spin_orbit_eV": 0.86, "magnetic_order": "antiferromagnetic"}, "notes_on_the_results": {"notes": ["With 2% less and more volume (steps of 0.02 in ln V), and the shape and atoms relaxed, in the same magnetic order, the pressure changes by +1.93 and −1.77 GPa, which is a bulk modulus of 92.4 GPa. Each 1% of volume changes a by 0.16% and c by 0.68%.", "The r²SCAN gap changes by −6 meV when squeezed and by +7 meV when stretched, so dE/d ln V is 0.32 eV and dE/dP is −3.4 meV per GPa.", "The least direct gap changes by −6 meV when squeezed and by +7 meV when stretched, so its dE/d ln V is 0.33 eV and its dE/dP is −3.5 meV per GPa.", "The integral of the spin density's size, which is 0.13 μB per atom, changes by −0.36% when squeezed and by +0.37% when stretched, so d ln m/d ln V is 0.18.", "A slope of under 1 eV in the volume is within the method's error, so even its sign is unsure.", "The remaining notes are on the crystal's structure and ground state.", "Without a U, the gap in r²SCAN of a compound with moments on an open d shell can be several times too narrow."]}, "run_times": {"this_property": ["r²SCAN relaxation in a fixed cell, 7 runs (18 atoms, 175 k-points, spin-polarised): from 43 s (3 steps) to 78 s (6 steps) on 16 vCPUs (AMD EPYC), summing to 6.6 min.", "r²SCAN single point with band energies, 3 runs (18 atoms, 175 k-points, spin-polarised): from 30 s (bands at 60 k-points) to 32 s (bands at 41 k-points) on 16 vCPUs (AMD EPYC), summing to 92 s.", "Together these used 2.2 vCPU-hours."]}}